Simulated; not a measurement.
{"formula": "CdZnO2", "space_group": "Pna2_1", "property": "point defect", "of": {"defect": "interstitial Zn"}, "method": {"name": "r²SCAN supercell at one k-point, searched from several starting structures in PBEsol, relaxed in VASP, given its energies by single points in our DFT code, corrected for its size, and set against HSE06's band edges", "program": "VASP 6.6.1 for the supercells' structures, with our DFT code for their energies, our DFT code for the band edges and the permittivity, and pydefect 0.10.1 for the correction", "known_error": "This sort of defect wasn't checked systematically, but donors' levels deeper than 0.1 eV were 0.4 eV from measured ones on average, and anion vacancies' 0.6 eV; formation energies were 0.5 eV off for Schottky and Frenkel pairs, nearly all in halides, and a like calculation of neutral oxygen vacancies was 0.8 eV off. All those tests but the oxygen vacancies' had VASP's energies for the supercells, and not our DFT code's. The cells weren't relaxed again in our DFT code, which would usually change the energies only slightly."}, "notes": ["Only its likeliest places were calculated, so a lower one may have been missed. Only the nearest neighbours are listed, so longer bonds may be left out.", "The remaining notes are on the crystal's structure and ground state.", "The gap of an oxide of Zn, Cd, In or tetravalent Sn in r²SCAN is often half the real one."], "caution": "Some of these results are doubtful; see the notes after them.", "structure": {"cell": {"a": 5.896, "b": 6.891, "c": 5.452}, "sites": [["Cd", "4a", 0.0898, 0.1229, 0], ["Zn", "4a", 0.0765, 0.6266, 0.0028], ["O", "4a", 0.0614, 0.6076, 0.3634], ["O", "4a", 0.1004, 0.1423, 0.4069]], "relaxed_in": "r²SCAN", "starting_structure": "a calculated one from the Alexandria database"}, "values": {"host_band_gap_eV": 1.6, "stable_charges": [2, 1, 0], "further_charges_may_be_stable": true, "transition_levels": [{"charges": "+2/+1", "above_valence_band_eV": 1.53, "below_conduction_band_eV": 0.07, "kind": "shallow donor"}, {"charges": "+1/0", "above_valence_band_eV": 1.58, "below_conduction_band_eV": 0.02, "kind": "shallow donor"}], "formation_energy_with_fermi_level_at_valence_band_top_eV": {"+2": -1.72, "+1": -0.19, "0": 1.39}, "formation_energy_with_fermi_level_in_mid_gap_eV": -0.12, "growth_for_these_energies": {"favours_the_defect": "most", "chemical_potentials_from_elements_at_0_K_eV": {"Zn": -0.76}, "in_equilibrium_with": ["the phases into which the crystal would decompose, in its place", "elemental Cd", "solid CdO from the Materials Project", "solid ZnO from the Materials Project"]}, "opposite_growth": {"chemical_potentials_from_elements_at_0_K_eV": {"Zn": -2.17}, "in_equilibrium_with": ["the phases into which the crystal would decompose, in its place", "O₂ gas at 1000 K and 1 bar", "solid ZnO from the Materials Project"], "adds_to_formation_energy_eV": 1.41}}, "ground_state": {"method": "r²SCAN", "program": "our DFT code", "energy_above_hull_meV_per_atom": 41, "magnetic_order": "none"}, "notes_on_the_results": {"notes": ["Charges from +2 to 0 were calculated, in a supercell of 64 atoms whose images lie 10.6 Å apart. There, at one mean-value k-point, away from Γ, VASP relaxed six defect structures with PBEsol, and then, with r²SCAN, the best at each charge that the defect held. A relaxation stops, often at its first step in the second functional, once it is predicted to gain under 4 meV more in the first or 8 meV in the second, and that gain is counted. One that runs out of steps may have up to 50 meV left. The size correction (after Kumagai and Oba) uses a static permittivity of 10.1 to 11.1 by axis, from our DFT code's perturbation theory with r²SCAN. That functional gives this crystal a direct gap of only 0.48 eV, so the permittivity is a rough one, from a coarse k-mesh that avoids the points of high symmetry.", "Aligned by the mean electrostatic potential, HSE06's valence-band top lies 0.81 eV below r²SCAN's, and its conduction-band bottom 0.32 eV above r²SCAN's, whose gap is 0.47 eV with the supercell's settings. Unless it is said below, a deep level stays put while those edges move, so its depth changes by that edge's shift.", "The formation energies and levels are from single points in our DFT code with r²SCAN, at the same k-point, on the structures that VASP relaxed: the perfect cell's and the defect's at a charge of +2. The elements' energies are our DFT code's too, as the chemical potentials are. The structures, the spins, the orbitals that decide which states count and the band masses are VASP's. So are r²SCAN's own gap and band edges above.", "The level (+2/+1) is shallow: no deeper state of its electron was found by a search that began in PBEsol, and a hydrogen-like model with a calculated band mass of 0.13 free-electron masses binds it by roughly 0.067 eV. The level (+1/0) is shallow: no deeper state of its electron was found by a search that began in PBEsol, and a hydrogen-like model with a calculated band mass of 0.13 free-electron masses binds it by roughly 0.017 eV.", "At a charge of +2, it has 5 O at 2.01 to 2.40 Å.", "These energies put the crystal 41 meV per atom above its competing phases of other formulas, so it is taken as level with them, which narrows the chemical potentials' range or fixes them. From its element at 0 K, whatever else that would form, it costs 0.76 eV less.", "No run was made at a negative charge, since the search stops where PBEsol shows no level of the defect's own for more electrons, so such a state isn't ruled out.", "O₂ is taken as no richer than at 1000 K and 1 bar, and all else is at 0 K. With the Fermi level less than 0.86 eV above the valence-band top its energy is below zero, so it would form until it had pushed the Fermi level back.", "The remaining notes are on the crystal's structure and ground state.", "Learned potentials relaxed some other structures of this formula and put them higher, and DFT didn't calculate them, so one may still be lower."]}, "run_times": {"this_property": ["Our DFT code, r²SCAN single point (16 atoms, 48 k-points): 11 s on 4 vCPUs (AMD EPYC).", "Our DFT code, HSE06 single point (16 atoms, 90 k-points): 1.8 min on 16 vCPUs (AMD EPYC).", "Our DFT code, r²SCAN single point with band energies (16 atoms, 108 k-points, bands at 4 k-points): 20 s on 4 vCPUs (AMD EPYC).", "Our DFT code, r²SCAN DFPT permittivity and Born charges with their ground state (16 atoms, 32 k-points): 2.6 min on 16 vCPUs (AMD EPYC).", "Our DFT code, r²SCAN DFPT Γ-point phonons with their ground state (16 atoms, 32 k-points): 14 min on 16 vCPUs (AMD EPYC).", "pydefect, finite-size charge corrections, 5 runs: 2 to 3 s each on 4 vCPUs, summing to 11 s.", "Our DFT code, r²SCAN single point, 2 runs (1 k-point): 25 s (64 atoms) and 38 s (65 atoms, charged cell) on 4 vCPUs (Intel Xeon).", "Its runs, timed or not, include those on the perfect crystal, and any on an element, but not those behind its hull of competing phases."]}}